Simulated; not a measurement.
{"step": "Si–F + H₂O → Si–OH + HF", "site": "a dangling bond on Si, backed by three O", "place": "4.6 Å into the amorphous SiO₂ from interface 1, the Si face, (0001), of 4H-SiC under SiO₂", "stack": "SiO₂ on the polar faces of 4H-SiC", "series": ["water at one passivated site (at H189, a dangling bond on Si, backed by three O) in a stack of SiO₂ on the polar faces of 4H-SiC, by the passivant", "the step X–F + H₂O → X–OH + HF (X is the site's own atom), at the dangling bonds in a stack of SiO₂ on the polar faces of 4H-SiC"], "model": "The clean cell has 282 atoms and is 11.1 × 11.1 Å in the plane. It repeats 15 Å of 4H-SiC and 11 Å of amorphous SiO₂, with no vacuum. In the plane the 4H-SiC has r²SCAN's lattice constant (a = 3.078 Å). The film is one small, fully bonded network of about 2.2 g/cm³, which stands in for the glass. Interface 1 has 11 Si–O bonds to the film, with one C adatom on three Si. Interface 2 has eight C–Si and three C–O bonds to the film. The cell is one of 48 networks that were annealed by switching bonds under a model of springs, with eight H atoms on chosen sorts of site. The learned potential PET-MAD relaxed the lowest, and r²SCAN chose among eight for a low energy, a clean gap, a small field in the channel and a usual density. The cell was aged until 47 anneals and pushes with PET-MAD proposed nothing that r²SCAN put 0.01 eV lower. r²SCAN then relaxed its atoms and its period. A real interface has many local structures, and this is only one.", "method": "Plane-wave PAW DFT in our DFT code, with waves that fade out about a cutoff of 510 eV and end at 561, the one k-point (¼, ¼, ¼) and 0.01 eV of Gaussian smearing. A model of springs sketched routes for this step, with its possible partners and the sides from which they meet. A learned potential followed those, and proposed 3 routes. The meta-GGA r²SCAN took a single point at each one's top, and relaxed the ends of each, with all atoms free in a fixed lattice. It ran a climbing-image nudged elastic band of five inner images on 1 of them. The screened hybrid HSE06 then relaxed that route's ends and band again. The values in the double range-separated hybrid HISS are single points on HSE06's structures. The values in r²SCAN+rVV10 and the GGA RPBE are single points on r²SCAN's structures. The periodic images of each stage's fitted dipole are removed by this study's own model of layered dielectrics. Every functional's start, top and end were solved with a search for lower electronic states. This is one step at one site of one model, and another mechanism can be lower. The energies have no vibrations, tunnelling or temperature.", "known_errors": "Against 10 measured activation energies of H₂'s reaction with dangling bonds and of the H's loss, with zero-point terms, HSE06 was 0.35 eV off on average (16% of their size). That missed our marks, but beat predicting no change between like cases. The others' mean misses were: HISS 0.36 eV (17%), r²SCAN 0.39 eV (18%). At the Si and Ge of a channel, its barriers counted from H₂ in the gas were on average 0.33 eV too low (21%), and its energies to free an H atom 0.48 eV too high (18%). Some of the measured barriers count from H₂ dissolved in the oxide, which could move that first error by 0.1 eV (6%) either way. Those are all in Si, SiGe, SiC or SiO₂, and no other material's, passivant's or step's energy was checked. In 162 cases drawn at random, a wider search from another seed found a top over 0.1 eV lower in r²SCAN for 11, by up to 1.05 eV (65% of its barrier). In 124 cases, VASP's r²SCAN barrier on the same structures differed by 0.01 eV on average (0.9%). A site alone was relaxed once from the clean stack's structure, with no search for lower forms. ", "notes": ["In HSE06 the step between the relaxed ends differs from its name, as Si197–O284 also breaks.", "In HSE06 the program warned that an end may lie above its minimum, which would make the barrier from it too low.", "In r²SCAN the top still has the start's bonds unstretched. They change between other images, where a top of their own wasn't climbed, and could be higher.", "The two paths differ in whether Si197–O284 changes, so some of the functionals' spread may come from that."], "conventions": "The reaction energy is the end's less the start's. Each is this route's own local minimum, with the reactants or the products side by side, and their lowest form can lie well under it. Atoms keep their numbers in the clean stack, but for added ones and the site's own H, which follow those, and z runs across the layers. Each near atom is given in one periodic image, so a bond may cross the cell's edge. An IAO charge is an atom's charge in our DFT code's intrinsic atomic orbitals.", "bonds_in_HSE06": {"broken": ["Si188–F283", "Si197–O284", "O284–H286"], "formed": ["Si188–O284", "F283–H286"]}, "barrier_eV": {"HSE06": 1.58, "HISS": 1.66, "r²SCAN": 1.52, "r²SCAN+rVV10": 1.51, "RPBE": 1.44}, "reverse_barrier_eV": {"HSE06": 1.21, "HISS": 1.25, "r²SCAN": 1.1, "r²SCAN+rVV10": 1.09, "RPBE": 1.24}, "reaction_energy_eV": {"HSE06": 0.36, "HISS": 0.41, "r²SCAN": 0.42, "r²SCAN+rVV10": 0.42, "RPBE": 0.2}, "eV over the neutral passivated site alone and H₂O in the gas": {"start": {"HSE06": -0.07, "HISS": -0.15, "r²SCAN": -0.27, "r²SCAN+rVV10": -0.48, "RPBE": 0.39}, "top": {"HSE06": 1.51, "HISS": 1.51, "r²SCAN": 1.25, "r²SCAN+rVV10": 1.03, "RPBE": 1.82}, "end": {"HSE06": 0.3, "HISS": 0.26, "r²SCAN": 0.15, "r²SCAN+rVV10": -0.06, "RPBE": 0.59}}, "agreement_of_the_functionals": {"spread_of_the_barrier": "0.22 eV, or 14% of HSE06's barrier", "all_give_the_reaction_energy_one_sign": true}, "paths": {"HSE06": {"distance_along_it_angstrom": [0.0, 2.84, 5.51, 8.8, 11.39, 14.52, 16.35], "uncorrected_energy_eV": [0.0, 0.18, 0.17, 1.58, 0.55, 0.53, 0.36], "lengths_angstrom": {"Si188–F283": [1.57, 1.58, 1.57, 1.59, 2.94, 3.17, 3.44], "Si188–O284": [5.4, 4.02, 4.34, 2.57, 1.62, 1.61, 1.61], "Si197–O284": [2.14, 3.83, 3.05, 4.21, 4.96, 4.85, 4.89], "F283–H286": [3.16, 1.73, 1.83, 2.06, 0.94, 0.93, 0.93], "O284–H286": [0.96, 0.96, 0.96, 0.96, 1.66, 3.21, 3.25]}}, "r²SCAN": {"distance_along_it_angstrom": [0.0, 3.02, 5.83, 9.24, 11.45, 14.5, 17.23], "uncorrected_energy_eV": [0.0, 0.2, 0.13, 1.52, 0.85, 0.63, 0.42], "lengths_angstrom": {"Si188–F283": [1.58, 1.58, 1.58, 1.6, 2.47, 2.89, 3.44], "Si188–O284": [5.36, 4.08, 4.35, 2.56, 1.64, 1.61, 1.61], "F283–H286": [3.13, 1.87, 1.85, 2.05, 0.96, 0.93, 0.94], "O284–H286": [0.96, 0.96, 0.96, 0.97, 1.49, 3.21, 3.3]}}}, "hydrogen's_vibrations_in_r²SCAN": {"moving_atoms_with_all_others_held": ["H286"], "harmonic_modes_per_cm": {"start": [424, 1138, 3686], "top": [584, 1174, 3626], "end": [547, 652, 3619]}, "note": "The top's unstable mode needs atoms that are held here, so it isn't among these, and the top's zero-point term keeps a mode too many.", "zero_point_energy_to_add_eV": {"barrier": {"H": 0.008, "D": 0.006}, "reverse_barrier": {"H": 0.035, "D": 0.025}, "reaction_energy": {"H": -0.027, "D": -0.019}}}, "rates": {"about": "Estimates as (kT/h) exp(−barrier/kT), with any zero-point term above, and with no entropy or tunnelling. They are for atoms that already lie as at that end, so the supply of a reactant isn't in them. A barrier under 0.15 eV has none, nor has a path with no top between its ends, or an end that is held or that lies over a dip. The isotope ratio is from the harmonic partition functions of the modes above. An error of 0.1 eV is a factor of 18 at 125 °C, and of 6 at 400 °C.", "forward at 125 °C": {"log10_per_second": {"HSE06": -7.2, "HISS": -8.2, "r²SCAN": -6.4, "r²SCAN+rVV10": -6.3, "RPBE": -5.4}, "spread_in_decades": 2.8, "rate_over_that_with_D_for_every_moving_H": 1.0}, "forward at 400 °C": {"log10_per_second": {"HSE06": 1.3, "HISS": 0.7, "r²SCAN": 1.7, "r²SCAN+rVV10": 1.8, "RPBE": 2.3}, "spread_in_decades": 1.6, "rate_over_that_with_D_for_every_moving_H": 1.0}, "reverse at 125 °C": {"log10_per_second": {"HSE06": -2.8, "HISS": -3.3, "r²SCAN": -1.4, "r²SCAN+rVV10": -1.3, "RPBE": -3.2}, "spread_in_decades": 2.0, "rate_over_that_with_D_for_every_moving_H": 0.8}, "reverse at 400 °C": {"log10_per_second": {"HSE06": 3.8, "HISS": 3.5, "r²SCAN": 4.6, "r²SCAN+rVV10": 4.7, "RPBE": 3.6}, "spread_in_decades": 1.2, "rate_over_that_with_D_for_every_moving_H": 0.9}}, "electrons_in_HSE06": {"gap of 4H-SiC, eV": 3.13, "start": {"iao_charges": {"F283": -0.54, "O284": -0.69, "H285": 0.41, "H286": 0.42, "Si188": 1.89}}, "top": {"iao_charges": {"F283": -0.54, "O284": -0.75, "H285": 0.38, "H286": 0.39, "Si188": 1.88}}, "end": {"iao_charges": {"F283": -0.52, "O284": -0.84, "H285": 0.42, "H286": 0.47, "Si188": 1.81}}}, "ends_in_HSE06": {"start": [{"atom": "F283", "bonds_angstrom": {"Si188": 1.574}}, {"atom": "O284", "bonds_angstrom": {"H286": 0.961, "H285": 0.967, "Si197": 2.142}, "bond_angles_degrees": [106.9, 107.6, 116.1]}, {"atom": "H285", "bonds_angstrom": {"O284": 0.967}}, {"atom": "H286", "bonds_angstrom": {"O284": 0.961}}, {"atom": "Si188", "bonds_angstrom": {"F283": 1.574, "O274": 1.593, "O276": 1.607, "O224": 1.641}, "bond_angles_degrees": [107.6, 107.6, 108.9, 110.5, 110.9, 111.2]}], "end": [{"atom": "F283", "bonds_angstrom": {"H286": 0.933}}, {"atom": "O284", "bonds_angstrom": {"H285": 0.957, "Si188": 1.606}, "bond_angles_degrees": [117.4]}, {"atom": "H285", "bonds_angstrom": {"O284": 0.957}}, {"atom": "H286", "bonds_angstrom": {"F283": 0.933}}, {"atom": "Si188", "bonds_angstrom": {"O274": 1.597, "O284": 1.606, "O276": 1.635, "O224": 1.647}, "bond_angles_degrees": [104.8, 107.7, 108.0, 108.9, 111.1, 115.7]}]}, "near_atoms_in_HSE06_angstrom": {"start": {"H286": [-0.68, 2.02, 0.65], "O284": [-0.52, 2.76, 1.25], "H285": [0.07, 2.45, 1.95], "O259": [-1.19, -1.48, 0.52], "F283": [1.17, -0.22, -0.59], "Si188": [2.28, -1.2, -1.11], "O231": [-2.55, 0.56, 1.4], "O248": [0.24, -1.59, -2.99], "O235": [0.88, 2.11, -2.57], "O224": [2.63, -0.91, -2.69], "O254": [1.34, 3.49, -0.41], "O274": [1.85, -2.72, -0.9], "O276": [3.61, -0.95, -0.24], "O245": [3.16, 1.92, -1.39], "Si218": [1.98, 2.95, -1.76], "Si205": [1.55, -1.24, -3.85], "O249": [1.45, -0.12, 3.96], "Si199": [0.91, -4.01, -1.13], "O228": [0.31, 2.06, 3.9], "O255": [0.5, -2.42, 3.88], "O239": [-1.11, 4.59, -0.35], "Si197": [0.37, 4.5, 0.38], "O273": [-2.48, 1.8, 3.69], "O252": [0.99, 4.52, 1.91], "O270": [-4.92, -1.27, 0.28], "Si209": [-1.19, 2.44, 4.42], "Si203": [5.09, -1.06, -0.89], "O237": [-1.23, 3.99, 4.0], "O263": [1.62, -4.53, 3.47], "O244": [5.11, -2.35, -1.87], "O223": [-5.16, -3.67, 1.37], "O242": [5.22, -1.66, 3.76], "O240": [3.77, -5.16, 1.86]}, "top, those over 0.1 Å from the start": {"H286": [0.0, 0.0, 0.0], "O284": [0.62, 0.52, -0.51], "H285": [0.11, 1.09, -1.09], "F283": [1.42, -1.45, 0.37], "Si188": [2.31, -1.36, -0.94], "O224": [2.42, -0.69, -2.46], "O274": [2.12, -2.9, -1.41], "O276": [3.72, -1.03, -0.24], "Si205": [1.54, -1.16, -3.74], "Si199": [0.99, -4.02, -1.3], "O239": [-1.07, 4.52, -0.22], "Si197": [0.47, 4.65, 0.31], "O270": [-4.81, -1.36, 0.15], "Si203": [5.15, -1.11, -0.97], "O244": [5.11, -2.38, -1.97]}, "end, those over 0.1 Å from the start": {"H286": [3.28, -1.71, 1.31], "O284": [1.11, -0.14, -0.53], "H285": [1.4, 0.68, -0.12], "F283": [2.98, -2.23, 2.03], "Si188": [2.24, -1.1, -1.13], "O254": [1.23, 3.41, -0.39], "O274": [1.83, -2.64, -0.98], "Si199": [0.91, -3.91, -1.25], "O239": [-1.12, 4.53, -0.22], "Si197": [0.43, 4.64, 0.29], "O252": [0.89, 4.56, 1.84]}}, "run_times": ["r²SCAN relaxation in our DFT code (282 atoms): 48 s on 16 vCPUs (AMD EPYC).", "r²SCAN single point with a search for lower states in our DFT code, 5 runs (282 to 285 atoms): 100 to 183 s each on 16 vCPUs (AMD EPYC).", "sketches of the reaction's routes from a model of springs: 4 s on 2 vCPUs (AMD EPYC).", "searches for saddles and their ends with a learned potential, and not DFT (285 atoms): 136 s on one shared H100.", "r²SCAN single point in our DFT code, 3 runs (285 atoms): 35 to 50 s each on 16 vCPUs (AMD EPYC, Intel Xeon).", "r²SCAN relaxation of a reaction's end in our DFT code, 7 runs (282 to 285 atoms): 71 to 177 s each on 16 vCPUs (AMD EPYC).", "r²SCAN elastic band in our DFT code (285 atoms): 1,400 s on 16 vCPUs (AMD EPYC).", "HSE06 relaxation in our DFT code (282 atoms): 221 s on 16 vCPUs (AMD EPYC).", "HSE06 single point with a search for lower states in our DFT code, 3 runs (282 to 285 atoms): 29 to 34 s each on one H200.", "HSE06 relaxation of a reaction's end in our DFT code, 3 runs (282 to 285 atoms): 13 to 28 s each on one H200.", "HSE06 elastic band in our DFT code (285 atoms): 143 s on one H100.", "HSE06 single point with a search for lower states in our DFT code, 2 runs (282 to 285 atoms): 31 to 33 s each on one H100.", "HISS single point with a search for lower states in our DFT code, 4 runs (282 to 285 atoms): 46 to 53 s each on one H200.", "HISS single point with a search for lower states in our DFT code (285 atoms): 50 s on one H100.", "RPBE single point with a search for lower states in our DFT code, 5 runs (282 to 285 atoms): 91 to 131 s each on 16 vCPUs (AMD EPYC).", "r²SCAN+rVV10 single point with a search for lower states in our DFT code, 5 runs (282 to 285 atoms): 80 to 138 s each on 16 vCPUs (AMD EPYC).", "r²SCAN displacements of hydrogen in our DFT code, 3 runs (285 atoms): 183 to 219 s each on 16 vCPUs (AMD EPYC)."]}